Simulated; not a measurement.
{"formula": "Ti2GaSi3", "space_group": "Amm2", "property": "electric field gradients and quadrupole couplings", "method": {"name": "r²SCAN", "program": "dft", "known_error": "In our tests on 74 crystals, 83 quadrupole couplings of various elements lay typically 10% from the measured ones, and within 25% four times in five, though small ones can be far off."}, "notes": ["The gradients are for atoms at rest. Vzz is the tensor's principal value of largest size. A coupling is the size of eQVzz/h, for the isotope's tabulated quadrupole moment Q (Stone, IAEA, INDC(NDS)-0833, 2021). A site's number counts its element's sites in the structure's order."], "values": {"sites": {"Ti1": {"Vzz_1e21_V_per_m2": -1.15, "asymmetry": 0.24, "isotope": "49Ti", "quadrupole_coupling_size_MHz": 6.85, "highest_NQR_line_MHz": 1.46}, "Ti2": {"Vzz_1e21_V_per_m2": -0.97, "asymmetry": 0.14, "isotope": "49Ti", "quadrupole_coupling_size_MHz": 5.8, "highest_NQR_line_MHz": 1.24}, "Ga": {"Vzz_1e21_V_per_m2": -2.01, "asymmetry": 0.15, "Vzz_axis": "along c", "isotope": "69Ga", "quadrupole_coupling_size_MHz": 8.33, "highest_NQR_line_MHz": 4.18}, "Si1": {"Vzz_1e21_V_per_m2": 3.77, "asymmetry": 0.45}, "Si2": {"Vzz_1e21_V_per_m2": 4.02, "asymmetry": 0.35}, "Si3": {"Vzz_1e21_V_per_m2": -1.1, "asymmetry": 0.17}}}, "structure": {"cell": {"a": 3.59, "b": 3.579, "c": 13.599}, "sites": [["Ti", "2a", 0, 0, 0], ["Ti", "2b", 0.5, 0, 0.197], ["Ga", "2a", 0, 0, 0.3471], ["Si", "2a", 0, 0, 0.6576], ["Si", "2b", 0.5, 0, 0.5396], ["Si", "2b", 0.5, 0, 0.8504]], "relaxed_in": "r²SCAN", "starting_structure": "a calculated one, made by putting other elements into a structure from the Materials Project or the Crystallography Open Database and relaxing it with the learned potential PET-OMat"}, "ground_state": {"method": "r²SCAN", "program": "dft", "energy_above_hull_meV_per_atom": 10, "magnetic_order": "none"}, "notes_on_the_results": {"notes": ["By Löwdin's projections, Ga's p orbital along the axis of Vzz holds 0.88 electrons, and the two across it 0.72 each on average. These counts move charge from anions to cations, so they compare only between sites with like neighbours, and to about 0.03 electron. In our tests an imbalance of under 0.2 electron followed the gradient poorly.", "At Ti1, Ti2, Si1, Si2 and Si3, a coarser mesh of k-points may change the gradient by up to a quarter, or by 0.04 × 10²¹ V/m² where it is small."]}, "run_times": {"this_property": ["r²SCAN single point with electric field gradients (6 atoms, 4,320 k-points): 20 s on 16 vCPUs (AMD EPYC).", "r²SCAN single point with electric field gradients (6 atoms, 2,160 k-points): 35 s on 4 vCPUs (AMD EPYC).", "r²SCAN single point (6 atoms, 1,080 k-points): 28 s on 4 vCPUs (AMD EPYC).", "Together these used 9.5 vCPU-minutes."]}}